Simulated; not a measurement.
{"formula": "HfCu4Si2", "space_group": "P4_2/mnm", "property": "Bader charges", "method": {"name": "r²SCAN, with Bader's analysis of the density", "program": "our DFT code", "known_error": "In our tests on over 100 crystals, our DFT code's and VASP's mean charges of an element differed by 0.01 e in the median, and by about 0.3 e at most, in perchlorates, where our DFT code's match a calculation with all the electrons."}, "notes": ["A Bader charge is not an oxidation state: in a salt it's usually smaller, and in an alloy it also counts how the atoms share the space.", "Our own script averages the atoms' charges, and gives any maximum of the density on a bond between two like atoms of a non-metal or metalloid to those atoms.", "Electrons between the atoms, as in an electride, count as an atom's unless the density has a maximum there.", "The values leave out spin–orbit coupling."], "structure": {"cell": {"a": 7.002, "c": 3.787}, "sites": [["Hf", "2a", 0, 0, 0], ["Cu", "8i", 0.1559, 0.5939, 0], ["Si", "4f", 0.2858, 0.2858, 0]], "relaxed_in": "r²SCAN", "starting_structure": "a calculated one from the Alexandria database"}, "values": {"mean_charges_e": {"Hf": 1.66, "Cu": -0.19, "Si": -0.45}, "mean_basin_volumes_Å3": {"Hf": 14.1, "Cu": 12.1, "Si": 15.3}}, "ground_state": {"method": "r²SCAN", "program": "our DFT code", "energy_above_hull_meV_per_atom": 0, "magnetic_order": "none"}, "run_times": {"this_property": ["Our DFT code, r²SCAN single point with Bader charges (14 atoms, 450 k-points): 65 s on 4 vCPUs (AMD EPYC)."]}}